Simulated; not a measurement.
{"formula": "PdCu6Au12", "space_group": "R-3", "property": "relaxed structure and formation energy", "method": {"name": "r²SCAN", "program": "our DFT code", "known_error": "On alloys and other crystals with few anions or none in our tests, it missed measured formation enthalpies by 0.05 eV per atom and volumes by 1.5% on average. Its competing phases and elements may have used any of our builds. Put on one zero, their energies agreed within 0.13 meV per atom in nine of ten, but about one magnetic run in fifty ended in another state."}, "notes": ["A learned potential took the relaxation's first steps, and DFT finished it. No distortion of lower symmetry was looked for, except any that an order of spins or orbitals brings, so the crystal may be unstable against one.", "The values with spin–orbit coupling rest on a further run, with no atom moved. All the others leave it out. In our tests on six compounds, our DFT code and VASP differed by 0.01 eV per atom on average in the coupling's effect on the formation energy.", "The hull is built from a list of measured and predicted phases of these elements, in the same method. Most of those were relaxed by a learned potential and then loosely by DFT, which in a few left the potential's cell as it was.", "In our tests the cohesive energies of 22 transition metals missed by 0.4 eV per atom on average, and a compound carries its elements' errors in proportion.", "The states at the Fermi level are averaged over about 0.1 eV.", "A label such as Au1 counts that element's sites, in the structure's order.", "The formation energy is relative to fcc Pd (ferromagnetic in r²SCAN, unlike the real metal; the moments lower that metal by about 10 meV per Pd atom), fcc Cu and fcc Au.", "Our list of phases has no other structure of this formula, so none was compared."], "structure": {"cell": {"a": 12.22, "c": 6.884}, "sites": [["Pd", "3a", 0, 0, 0], ["Cu", "18f", 0.0324, 0.2814, 0.3306], ["Au", "18f", 0.0066, 0.1406, 0.6622], ["Au", "18f", 0.0645, 0.5587, 0.6721]], "relaxed_in": "r²SCAN", "before_relaxation": {"source": "a calculated one from the Alexandria database", "space_group": "R-3", "cell": {"a": 12.365, "c": 6.983}, "sites": [["Pd", "3a", 0, 0, 0], ["Cu", "18f", 0.0326, 0.2813, 0.3312], ["Au", "18f", 0.0075, 0.1407, 0.6625], ["Au", "18f", 0.0649, 0.5588, 0.672]]}}, "values": {"formation_energy_eV_per_atom": -0.037, "energy_above_hull_meV_per_atom": 24, "cohesive_energy_eV_per_atom": 3.64, "band_gap_eV": 0.0, "states_at_fermi_level_per_eV_per_atom": 0.29, "unenhanced_sommerfeld_coefficient_mJ_per_K2_per_mol_of_atoms": 0.67, "density_g_per_cm3": 15.95, "volume_Å3_per_atom": 15.62, "magnetic_order": "none", "formation_energy_with_spin_orbit_eV_per_atom": -0.049, "band_gap_with_spin_orbit_eV": 0.0, "states_at_fermi_level_with_spin_orbit_per_eV_per_atom": 0.29, "dimensions_of_bonding": 3, "is_polar": false, "nearest_neighbours_Å": {"Cu–Au": 2.69, "Pd–Au": 2.86}, "neighbours": {"Pd": "12 Au (6 at 2.86 and 6 at 2.87 Å) [cuboctahedron]", "Cu": "9 Au at 2.69 to 2.93 Å and 3 Cu (2 at 2.77 and 1 at 2.87 Å) [cuboctahedron]", "Au1": "4 Cu at 2.69 to 2.93 Å, 7 Au at 2.76 to 2.94 Å and 1 Pd at 2.87 Å [cuboctahedron]", "Au2": "5 Cu at 2.74 to 2.82 Å, 6 Au at 2.76 to 2.94 Å and 1 Pd at 2.86 Å [cuboctahedron]"}, "shortest_distances_of_other_pairs_Å": {"Pd–Cu": 3.98}, "lowest_mixture_of_other_formulas": [{"formula": "CuAu2", "space_group": "I4/mmm", "share_of_atoms": 0.744, "formation_energy_eV_per_atom": -0.046, "structure_is_from": "Alexandria"}, {"formula": "PdCu3Au2", "space_group": "P4/nmm", "share_of_atoms": 0.135, "formation_energy_eV_per_atom": -0.115, "structure_is_from": "our own calculations"}, {"formula": "PdAu3", "space_group": "I4/mmm", "share_of_atoms": 0.12, "formation_energy_eV_per_atom": -0.092, "structure_is_from": "the Materials Project"}], "energy_above_that_mixture_meV_per_atom": 24}, "notes_on_the_results": {"notes": ["No lower state came from starting with parallel spins."]}, "run_times": {"relaxation_and_ground_state": ["The learned potential PET-MAD, first guess at the structure, which DFT may not use (19 atoms): 11 s on 4 vCPUs (Intel Xeon).", "Our DFT code, r²SCAN single point, 2 runs (19 atoms): 26 s (32 k-points, spin-polarised) and 26 s (5×5×5 k-mesh, light settings) on 4 vCPUs (Intel Xeon).", "Our DFT code, r²SCAN single point, 3 runs (19 atoms): from 11 s (5×5×5 k-mesh, spin-polarised, light settings) to 19 s (7×7×7 k-mesh) on 16 vCPUs (Intel Xeon), summing to 48 s.", "Our DFT code, r²SCAN relaxation (19 atoms, 135 k-points, 5 steps): 12 s on 16 vCPUs (Intel Xeon).", "Our DFT code, r²SCAN single point with band energies (19 atoms, 175 k-points, bands at 146 k-points): 50 s on 16 vCPUs (Intel Xeon).", "Our DFT code, r²SCAN single point with density of states (19 atoms, 80 k-points, 640-point k-mesh for the density of states): 16 s on 16 vCPUs (Intel Xeon).", "Our DFT code, r²SCAN+SOC single point with density of states (19 atoms, 80 k-points, 640-point k-mesh for the density of states): 67 s on 16 vCPUs (Intel Xeon).", "Together these used 56 vCPU-minutes."]}}